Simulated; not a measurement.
{"material": "Ru₂Si on InGaP₂(110)", "family": "semiconductors under one contact", "design": {"semiconductor": "InGaP2", "face": "(110)", "contact": "Ru2Si"}, "name": "Ru₂Si on InGaP₂(110)", "semiconductor": "InGaP2", "semiconductor_face": "(110)", "contact": "Ru2Si", "contact_structure": "Co₂Si type", "contact_space_group": "Pnma", "spin": "none, so any magnetic order is left out", "terminating_element": null, "segregated_element": null, "method": "Periodic cells of alternating semiconductor and contact, each with two interfaces and its own orientation of the contact, which takes the strain. The learned potential PET-MAD chose each cell's endings and arrangement. Our DFT code then relaxed all but the semiconductor's middle in r²SCAN (PAW, 480 eV). A barrier joins r²SCAN's Fermi level to the bulk's HSE06 band edges through the electrostatic potential in that middle, with spin–orbit coupling in the valence edge. It and the interface energy are means of the cell's two interfaces. The interface energy is against the bulk semiconductor and the strained contact, whose strain energy is the learned potential's, at the chemical potentials given, which are in the middle of any range that is left free, and against the pure element for any added atoms. That with no reservoir has each cell at the potentials that favour it least, of those that the two crystals allow with the difference between the two mixed elements held as given. A relaxation has settled once its forces are under 0.12 eV/Å and the next step promises under 0.03 eV, or once they are under 0.35 eV/Å and two steps have gained under 0.03 eV.", "check_against_measurements": {"summary": "The calculated electron barriers were compared with 84 published values, for cleanly laid metals and a few silicides on 16 semiconductors, and their difference between two semiconductors under one contact was 0.42 eV off (root mean square), or 0.38 eV without two partly finished cases. Diamond, SiC, GaN and ZnO were then set aside, as their barriers had been 0.6 to 1.2 eV off in separate checks of changing the contact, and on the other eleven it was 0.30 eV off, against 0.58 eV for predicting none, with barriers that were 0.16 eV too low on average, and nearly 0.4 eV on ZnS, ZnTe and CdTe. The difference between two contacts on one III–V crystal was worse than predicting none, and so was that between two nitrides or other such compounds on Si or Ge. On Ge, counting a later comparison, six of the seven contacts that were calculated under 0.35 eV measure 0.49 to 0.60. The ordered alloys, InAs, GaSb, AlSb, AlP, BP, BAs, BeTe, CdSe, the polar faces of CdS, compound contacts on any of these but Si and Ge, hole barriers, interface energies and the effect of changing the face are unchecked.", "properties": {"electron barrier": {"bar": "missed, with an error in a change of 0.42 eV, against a bar of 0.40 and 1.50 for predicting no change, once two partly finished cases are counted", "least_change_taken_as_resolved": "0.45 eV"}}, "failed": {"a barrier's change between two contacts on one III–V crystal": "an error in a change of 0.22 eV, against a bar of 0.40 and 0.17 for predicting no change", "a barrier's change between two nitrides or other such compounds on Si or Ge": "an error in a change of 0.36 eV, against a bar of 0.40 and 0.26 for predicting no change"}}, "notes": ["with one cell, the barrier is that of the arrangement found, and another search could give a different one", "every interface is clean and at 0 K; the search lets the outer 3 to 4 Å of each crystal mix, which for a reactive metal can take up most or all of the contact, as that may be only 11 Å thick", "the search is short and can miss the lowest arrangement, and the barriers have no image lowering or band bending", "the k-mesh is shifted to leave out the zone's centre, so states at a band's very edge aren't sampled; a negative barrier means that the Fermi level lies in the band, and its size is rough", "VASP supplied the band edges' small steps from the k-mesh to the true extrema, and the spin–orbit shift", "the two mixed elements' chemical potentials differ as the energies of formation of InP and GaP do, or as nearly as the contact allows", "InGaP₂ is an ordered crystal, which stands for the alloy with equal parts"], "electron_barrier_eV": 0.55, "hole_barrier_eV": 1.18, "hse06_band_gap_eV": 1.73, "interface_energy_J_per_m2": 0.43, "interface_energy_with_no_reservoir_J_per_m2": 0.54, "values_are": "means over the cells", "cells_without_a_result": 0, "barrier_standard_error_eV": 0.14, "barrier_standard_error_is": "from the 0.14 eV by which such a contact's cells usually scatter", "chemical_potentials_against_the_elements_eV": {"In": -0.35, "Ga": -0.64, "P": -0.35, "Ru": -0.3, "Si": -0.6}, "cells": [{"contact_face": "(010)", "contact_strains_percent": [-5.5, -6.7], "area_angstrom2": 68.6, "formula": "Ga22In21P42Ru54Si28", "electron_barrier_eV": 0.55, "hole_barrier_eV": 1.18, "interface_energy_J_per_m2": 0.43, "rough_electron_barriers_at_the_semiconductors_upper_and_lower_faces_from_the_field_in_its_middle_eV": [0.65, 0.46], "k_mesh": [4, 4, 1], "largest_force_eV_per_angstrom": 0.118, "relaxation_settled": true, "thickest_mixed_layer_angstrom": 0.4, "contact_atoms": 82, "contact_atoms_over_3.6_angstrom_from_the_semiconductors": 55, "structure_from_the_learned_potential": {"lattice_angstrom": [[4.002, 5.714, 0.0], [-8.004, 5.714, 0.0], [-1.985, 0.417, 43.367]], "species": ["Ru", "Ru", "Ru", "Ru", "Si", "Ru", "Ru", "Ru", "Si", "Si", "Ru", "Si", "Si", "Si", "Si", "Si", "Ru", "Ru", "Ru", "Ru", "Ru", "Ru", "Ga", "Ru", "P", "P", "Ga", "P", "Ga", "Ga", "In", "In", "P", "P", "P", "In", "P", "P", "Ga", "P", "Ga", "Ga", "In", "In", "In", "P", "P", "P", "Ga", "P", "Ga", "P", "Ga", "P", "P", "In", "P", "In", "P", "In", "Ga", "P", "Ga", "P", "Ga", "P", "P", "In", "P", "In", "P", "In", "Ga", "P", "Ga", "P", "Ga", "P", "P", "In", "P", "In", "P", "In", "Ga", "P", "Ga", "P", "Ga", "P", "P", "P", "P", "In", "In", "In", "Ga", "P", "Ga", "P", "Ga", "P", "In", "In", "P", "P", "P", "In", "Ru", "Ru", "Ru", "Ru", "Ru", "Ru", "Ru", "Si", "Si", "Si", "Si", "Si", "Si", "Si", "Ru", "Ru", "Si", "Ru", "Ru", "Ru", "Ru", "Ru", "Ru", "Si", "Si", "Ru", "Ru", "Si", "Si", "Ru", "Ru", "Ru", "Ru", "Ru", "Ru", "Si", "Si", "Si", "Si", "Ru", "Ru", "Ru", "Ru", "Ru", "Ru", "Ru", "Ru", "Si", "Si", "Ru", "Ru", "Si", "Si", "Ru", "Ru", "Ru", "Ru", "Ru", "Ru"], "cartesian_positions_angstrom": [[0.559, 2.654, -18.699], [-1.918, 1.757, -18.484], [-5.918, 4.644, -18.403], [-4.004, 8.571, -18.43], [-1.998, 7.343, -18.31], [0.002, 5.649, -18.324], [-3.416, 5.566, -18.359], [-0.099, 8.6, -18.269], [-1.628, 4.03, -18.593], [2.002, 4.436, -18.316], [-4.13, 11.416, -18.301], [-5.644, 6.893, -18.159], [-0.323, 1.827, -16.622], [0.117, 7.108, -16.47], [-4.435, 4.636, -16.414], [-4.086, 9.733, -16.335], [-6.061, 8.511, -16.343], [-2.017, 8.606, -16.254], [2.156, 5.813, -16.091], [-6.701, 5.857, -15.883], [-1.71, 5.854, -15.851], [-2.392, 2.997, -15.835], [0.013, 4.175, -15.896], [-4.139, 6.853, -15.599], [-2.335, 7.486, -14.31], [-5.954, 7.402, -14.331], [-3.315, 4.8, -14.198], [1.777, 7.25, -14.057], [3.758, 5.693, -13.976], [-0.11, 5.866, -13.848], [-2.007, 8.635, -12.052], [-6.031, 8.556, -12.066], [-3.931, 4.366, -11.988], [-4.051, 10.157, -11.99], [-0.0, 4.444, -11.96], [-1.932, 2.815, -11.856], [-1.986, 7.052, -10.06], [-6.014, 7.011, -10.052], [-3.983, 5.752, -10.028], [2.019, 6.97, -9.917], [-0.001, 5.717, -9.959], [-4.0, 11.4, -9.956], [-6.0, 8.556, -8.013], [-1.982, 8.563, -8.005], [-2.008, 2.878, -7.968], [-4.001, 4.43, -8.034], [0.002, 4.4, -7.997], [-3.988, 10.094, -7.991], [-4.002, 5.714, -6.003], [-2.001, 7.021, -6.003], [4.002, 5.714, -6.003], [-6.003, 7.021, -6.003], [0.0, 5.714, -6.003], [2.001, 7.021, -6.003], [-4.002, 4.406, -4.002], [-2.001, 8.57, -4.002], [-4.002, 10.119, -4.002], [2.001, 2.857, -4.002], [0.0, 4.406, -4.002], [-2.001, 2.857, -4.002], [-4.002, 5.714, -2.001], [-2.001, 7.021, -2.001], [4.002, 5.714, -2.001], [-6.003, 7.021, -2.001], [0.0, 5.714, -2.001], [2.001, 7.021, -2.001], [-4.002, 4.406, 0.0], [-2.001, 8.57, 0.0], [-4.002, 10.119, 0.0], [2.001, 2.857, 0.0], [0.0, 4.406, 0.0], [-2.001, 2.857, 0.0], [-4.002, 5.714, 2.001], [-2.001, 7.021, 2.001], [4.002, 5.714, 2.001], [-6.003, 7.021, 2.001], [0.0, 5.714, 2.001], [2.001, 7.021, 2.001], [-4.002, 4.406, 4.002], [-2.001, 8.57, 4.002], [-4.002, 10.119, 4.002], [2.001, 2.857, 4.002], [0.0, 4.406, 4.002], [-2.001, 2.857, 4.002], [-4.002, 5.714, 6.003], [-2.001, 7.021, 6.003], [4.002, 5.714, 6.003], [-6.003, 7.021, 6.003], [0.0, 5.714, 6.003], [2.001, 7.021, 6.003], [-4.003, 10.066, 7.947], [-4.022, 4.418, 8.004], [0.008, 4.426, 8.048], [-2.004, 2.911, 7.961], [-1.994, 8.563, 7.971], [-6.019, 8.534, 8.078], [-3.929, 11.336, 9.916], [2.028, 6.966, 9.851], [-4.066, 5.738, 9.972], [-2.045, 7.023, 9.979], [-0.005, 5.711, 10.078], [-6.03, 7.051, 10.159], [-2.367, 8.697, 11.813], [-1.417, 2.268, 12.008], [-4.548, 10.379, 12.028], [-3.915, 4.864, 12.199], [-0.21, 4.822, 12.32], [-5.983, 7.582, 12.747], [-2.145, 4.44, 13.559], [3.563, 6.173, 13.804], [-0.679, 9.108, 13.827], [-3.888, 9.116, 14.06], [0.166, 3.292, 14.089], [-4.123, 6.117, 14.115], [0.0, 6.119, 14.17], [-2.088, 7.281, 14.301], [2.037, 4.564, 14.377], [-6.338, 5.204, 14.451], [-2.45, 2.22, 14.443], [-3.697, 4.375, 15.899], [0.349, 1.633, 16.103], [-4.024, 7.728, 16.159], [-2.139, 8.979, 16.229], [1.894, 6.129, 16.201], [-0.04, 4.88, 16.225], [-3.875, 10.78, 16.352], [-2.12, 6.077, 16.344], [0.03, 7.85, 16.352], [2.035, 3.239, 16.344], [-1.502, 3.124, 16.439], [-5.374, 5.915, 16.582], [2.19, 4.701, 18.311], [-1.783, 7.575, 18.324], [-6.116, 7.462, 18.652], [-2.09, 4.63, 18.685], [-6.628, 5.234, 18.609], [-2.606, 2.407, 18.502], [0.209, 3.567, 18.473], [-3.78, 6.472, 18.624], [-3.949, 9.048, 18.42], [0.101, 6.178, 18.42], [-0.702, 1.04, 18.456], [-4.67, 3.943, 18.429], [-4.184, 7.782, 20.724], [-0.2, 4.916, 20.596], [0.577, 1.549, 20.682], [-3.447, 4.423, 20.643], [-3.922, 10.747, 20.68], [0.078, 7.895, 20.584], [1.989, 3.486, 20.62], [-2.015, 6.377, 20.69], [-5.324, 5.731, 20.69], [-1.299, 2.849, 20.618], [-2.193, 8.918, 20.518], [1.807, 6.046, 20.639], [2.274, 4.68, 22.919], [-1.797, 7.49, 23.018], [-6.066, 7.493, 22.69], [-2.097, 4.596, 22.612], [-6.599, 5.304, 22.847], [-2.634, 2.372, 22.639], [0.246, 3.601, 22.71], [-3.794, 6.395, 22.852], [-3.803, 9.032, 22.868], [0.098, 6.165, 22.839], [-0.697, 1.06, 22.833], [-4.774, 3.844, 22.74]]}, "structure_relaxed_in_r2scan": {"lattice_angstrom": [[4.002, 5.714, 0.0], [-8.004, 5.714, 0.0], [-2.444, 0.144, 43.781]], "species": ["Ru", "Ru", "Ru", "Ru", "Si", "Ru", "Ru", "Ru", "Si", "Si", "Ru", "Si", "Si", "Si", "Si", "Si", "Ru", "Ru", "Ru", "Ru", "Ru", "Ru", "Ga", "Ru", "P", "P", "Ga", "P", "Ga", "Ga", "In", "In", "P", "P", "P", "In", "P", "P", "Ga", "P", "Ga", "Ga", "In", "In", "In", "P", "P", "P", "Ga", "P", "Ga", "P", "Ga", "P", "P", "In", "P", "In", "P", "In", "Ga", "P", "Ga", "P", "Ga", "P", "P", "In", "P", "In", "P", "In", "Ga", "P", "Ga", "P", "Ga", "P", "P", "In", "P", "In", "P", "In", "Ga", "P", "Ga", "P", "Ga", "P", "P", "P", "P", "In", "In", "In", "Ga", "P", "Ga", "P", "Ga", "P", "In", "In", "P", "P", "P", "In", "Ru", "Ru", "Ru", "Ru", "Ru", "Ru", "Ru", "Si", "Si", "Si", "Si", "Si", "Si", "Si", "Ru", "Ru", "Si", "Ru", "Ru", "Ru", "Ru", "Ru", "Ru", "Si", "Si", "Ru", "Ru", "Si", "Si", "Ru", "Ru", "Ru", "Ru", "Ru", "Ru", "Si", "Si", "Si", "Si", "Ru", "Ru", "Ru", "Ru", "Ru", "Ru", "Ru", "Ru", "Si", "Si", "Ru", "Ru", "Si", "Si", "Ru", "Ru", "Ru", "Ru", "Ru", "Ru"], "cartesian_positions_angstrom": [[0.771, 2.648, -18.768], [-1.855, 1.802, -18.604], [-5.922, 4.574, -18.544], [-4.303, 8.61, -18.43], [-2.11, 7.622, -18.796], [-0.088, 5.685, -18.217], [-3.369, 5.74, -18.083], [-0.026, 8.653, -18.343], [-1.673, 4.075, -18.805], [1.946, 4.666, -18.766], [-4.091, 11.452, -18.385], [-5.654, 6.772, -17.977], [-0.303, 1.871, -16.72], [0.017, 7.235, -16.436], [-4.527, 4.51, -16.357], [-4.224, 9.785, -16.406], [-6.136, 8.482, -16.24], [-2.211, 8.53, -16.49], [2.172, 5.879, -16.114], [-6.738, 5.781, -15.928], [-1.704, 5.885, -15.711], [-2.38, 3.085, -15.943], [0.053, 4.268, -15.961], [-4.202, 6.764, -15.511], [-2.406, 7.63, -14.409], [-6.039, 7.348, -14.29], [-3.315, 4.811, -14.151], [1.735, 7.314, -14.169], [3.74, 5.711, -13.993], [-0.119, 5.878, -13.823], [-2.01, 8.635, -12.104], [-6.022, 8.52, -12.033], [-3.904, 4.308, -11.946], [-4.063, 10.152, -11.995], [0.026, 4.422, -11.94], [-1.891, 2.766, -11.902], [-1.989, 7.054, -10.083], [-5.999, 6.978, -10.024], [-3.963, 5.723, -10.018], [2.026, 6.96, -9.93], [-0.005, 5.706, -9.966], [-3.997, 11.381, -9.956], [-6.003, 8.546, -8.025], [-1.983, 8.552, -8.028], [-2.003, 2.867, -7.987], [-3.997, 4.418, -8.014], [0.004, 4.401, -7.986], [-3.992, 10.084, -7.978], [-4.002, 5.714, -6.003], [-2.001, 7.021, -6.003], [4.002, 5.714, -6.003], [-6.003, 7.021, -6.003], [0.0, 5.714, -6.003], [2.001, 7.021, -6.003], [-4.002, 4.406, -4.002], [-2.001, 8.57, -4.002], [-4.002, 10.119, -4.002], [2.001, 2.857, -4.002], [0.0, 4.406, -4.002], [-2.001, 2.857, -4.002], [-4.002, 5.714, -2.001], [-2.001, 7.021, -2.001], [4.002, 5.714, -2.001], [-6.003, 7.021, -2.001], [0.0, 5.714, -2.001], [2.001, 7.021, -2.001], [-4.002, 4.406, 0.0], [-2.001, 8.57, 0.0], [-4.002, 10.119, 0.0], [2.001, 2.857, 0.0], [0.0, 4.406, 0.0], [-2.001, 2.857, 0.0], [-4.002, 5.714, 2.001], [-2.001, 7.021, 2.001], [4.002, 5.714, 2.001], [-6.003, 7.021, 2.001], [0.0, 5.714, 2.001], [2.001, 7.021, 2.001], [-4.002, 4.406, 4.002], [-2.001, 8.57, 4.002], [-4.002, 10.119, 4.002], [2.001, 2.857, 4.002], [0.0, 4.406, 4.002], [-2.001, 2.857, 4.002], [-4.002, 5.714, 6.003], [-2.001, 7.021, 6.003], [4.002, 5.714, 6.003], [-6.003, 7.021, 6.003], [0.0, 5.714, 6.003], [2.001, 7.021, 6.003], [-3.969, 10.104, 7.965], [-3.995, 4.435, 8.001], [0.062, 4.376, 7.961], [-1.988, 2.924, 7.944], [-1.959, 8.588, 7.959], [-5.958, 8.532, 8.053], [-3.917, 11.513, 9.85], [2.051, 7.047, 9.87], [-4.033, 5.776, 9.969], [-1.922, 6.91, 9.838], [0.118, 5.63, 9.966], [-5.964, 7.132, 10.16], [-1.858, 8.279, 11.861], [-1.769, 2.286, 12.154], [-4.051, 10.689, 12.072], [-3.786, 5.061, 12.243], [0.004, 4.828, 12.243], [-5.896, 7.71, 12.794], [-1.914, 4.82, 13.49], [3.659, 6.32, 13.818], [-0.381, 9.228, 13.834], [-3.508, 9.252, 13.679], [0.266, 3.469, 14.172], [-4.012, 6.284, 14.197], [0.478, 6.368, 13.859], [-1.749, 7.296, 14.458], [2.344, 4.516, 14.552], [-6.164, 5.312, 14.603], [-2.207, 2.597, 14.672], [-3.76, 4.522, 16.068], [0.424, 1.728, 16.07], [-4.253, 8.155, 15.78], [-2.106, 9.083, 16.139], [2.038, 6.365, 16.199], [-0.088, 5.221, 15.844], [-3.861, 10.887, 16.449], [-2.231, 6.203, 16.503], [0.088, 7.95, 16.404], [1.758, 3.525, 16.674], [-1.269, 3.308, 16.709], [-5.293, 6.217, 16.739], [2.382, 4.628, 18.679], [-1.606, 7.447, 18.404], [-6.079, 7.561, 18.968], [-2.075, 4.691, 18.939], [-6.726, 5.357, 18.622], [-2.76, 2.478, 18.533], [0.23, 3.592, 19.138], [-3.725, 6.49, 18.966], [-3.772, 8.939, 18.198], [0.329, 5.948, 18.18], [-0.792, 1.148, 18.613], [-4.806, 3.974, 18.557], [-4.51, 7.617, 20.966], [-0.58, 4.852, 20.96], [0.379, 1.331, 20.945], [-3.651, 4.085, 20.817], [-4.14, 10.531, 20.554], [-0.255, 7.562, 20.408], [1.759, 3.375, 21.119], [-2.492, 6.195, 21.206], [-5.492, 5.507, 20.846], [-1.626, 2.663, 20.811], [-2.494, 8.677, 20.477], [1.543, 5.873, 20.695], [1.937, 4.375, 23.404], [-2.196, 7.176, 23.539], [-6.341, 7.356, 23.021], [-2.419, 4.43, 23.028], [-6.64, 5.094, 23.441], [-2.766, 2.195, 22.932], [-0.128, 3.368, 22.936], [-4.257, 6.065, 23.276], [-3.92, 8.919, 22.902], [-0.132, 6.103, 22.932], [-0.961, 0.691, 22.971], [-5.007, 3.387, 22.781]]}}], "notes_on_the_results": {"notes": ["the search could add or remove atoms at the chemical potentials given, as if from a reservoir, and the interface energy includes what that gained; had the two crystals been their only source, with pure elements left over or the alloy's proportions shifted, the same cells would give 0.54 J/m², or less if those elements reacted in turn"]}, "run_times": ["structure search with the learned potential PET-MAD (167 atoms): 724 s on 16 vCPUs (AMD EPYC).", "r²SCAN relaxation in our DFT code (167 atoms): 440 s on 16 vCPUs (AMD EPYC).", "r²SCAN single point in our DFT code (167 atoms): 1,654 s on 16 vCPUs (AMD EPYC)."]}